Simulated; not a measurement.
{"formula": "CaLa3Cu2", "space_group": "Pmc2_1", "property": "orbital make-up of the electronic states", "method": {"name": "r²SCAN, with Löwdin's projections of the states", "program": "our DFT code", "known_error": "In our tests on 61 crystals, our DFT code and VASP agreed within 0.05 eV on a centre and 1 point on a share nine times in ten, but another choice of orbitals often changes a share by 10 to 60% of itself, and typically moves a centre by 0.1 eV, or by 0.3 for an early metal's d and 0.7 for a metal's p."}, "notes": ["Our DFT code projects the states on free atoms' orbitals, made orthogonal by Löwdin's method, and our own script averages over energy, so counts and shares are approximate.", "A shell's centre is the mean energy of the middle 80% of its filled states, over all its element's atoms, and its marks are the means around their 10% and 90% points. Its count includes its share of the bonds, so a formally empty shell has one too.", "Energies are from the Fermi level, and states are counted down to −12 eV, or −17 for La 5d. A shell may have gaps between its marks, so its centre is a mean and needn't be a level. Weight in a distant band can pull a mark far out, and the centre too.", "Densities of states are of both spins, and are converged to about 5%, except beside narrow peaks and in dips. Those at the Fermi level are averaged over about 0.1 eV, so beside a steep edge they take in its tail.", "The rest of the states lies in shells that aren't named, such as most elements' outer s, or in no orbital, as between the atoms. Most metals' empty p shells aren't projected on, so their neighbours' counts and shares take in part of that weight.", "The empty d shell of Ca is projected on for the shares, and not for the counts.", "The d shells of Ca and La are wide enough to take in part of the neighbours' states, so their weight in the filled states and at the Fermi level can be too high.", "The f shell of La is empty in the free atom, so its count is mixed in from other states, and its weight in the filled states and at the Fermi level depends much on the projection."], "structure": {"cell": {"a": 5.093, "b": 9.082, "c": 7.32}, "sites": [["Ca", "2a", 0, 0.0757, 0], ["La", "2a", 0, 0.3454, 0.3652], ["La", "2b", 0.5, 0.1644, 0.653], ["La", "2b", 0.5, 0.4108, 0.0138], ["Cu", "2a", 0, 0.3439, 0.7615], ["Cu", "2b", 0.5, 0.1502, 0.2573]], "relaxed_in": "r²SCAN", "starting_structure": "a calculated one from the Alexandria database"}, "values": {"filled_shells": {"La 5d": {"electrons_per_atom": 2.6, "centre_eV": -1.33, "lower_mark_eV": -3.3, "upper_mark_eV": -0.2}, "La 4f": {"electrons_per_atom": 0.1, "centre_eV": -1.18, "lower_mark_eV": -3.2, "upper_mark_eV": -0.1}, "Cu 3d": {"electrons_per_atom": 9.7, "centre_eV": -3.12, "lower_mark_eV": -3.3, "upper_mark_eV": -3.0}}, "states_at_the_fermi_level_per_eV_per_atom": 0.95, "mean_states_per_eV_per_atom_in_ranges_from_the_fermi_level": {"−1.5 to 0 eV": 0.86, "−0.3 to 0 eV": 1.01, "0 to 0.3 eV": 0.91, "0 to 1.5 eV": 1.12}, "shares_at_the_fermi_level_percent": {"La 5d": 60, "Ca 3d": 10, "La 4f": 7, "Cu 3d": 3, "the rest": 20}, "states_at_the_fermi_level_per_eV_per_atom_of_its_element": {"Ca 3d": 0.59, "La 5d": 1.14, "La 4f": 0.13, "Cu 3d": 0.084}}, "ground_state": {"method": "r²SCAN", "program": "our DFT code", "energy_above_hull_meV_per_atom": 28, "magnetic_order": "none"}, "notes_on_the_results": {"notes": ["Within 1.5 eV of the Fermi level the density of states, per eV and atom and averaged over about 0.1 eV, is highest (1.77) at the upper end of that range. Within 1.5 eV of the Fermi level it is lowest (0.63) at −1.45 eV."]}, "run_times": {"this_property": ["Our DFT code, r²SCAN single point with density of states, 2 runs (12 atoms, 140 k-points, 936-point k-mesh for the density of states): 1.7 to 2.0 min each on 16 vCPUs (AMD EPYC).", "Of these, the runs added for the analysis of the shells (methods run: r²SCAN) used 33 vCPU-minutes.", "Of these, the runs added for the analysis of the Fermi level (methods run: r²SCAN) used 27 vCPU-minutes.", "A calculation may also rest on runs that weren't added for it."]}}